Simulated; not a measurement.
{"formula": "LiAc4AgO8", "space_group": "Cmmm", "property": "band gap", "method": {"name": "HSE06, without phonons or spin–orbit coupling, but for the values that name the coupling", "program": "dft", "known_error": "In our one test on a compound with trivalent Cu, Ag or Au, the mixed-valent AgO, HSE06's gap was a few tenths of an eV narrower than the measured one, though it often overstates other metals' gaps between d levels."}, "notes": ["HSE06's band edges were sought on its k-mesh, at points where the ground state's bands lie at or near their edges, and where its own levels pointed to a narrower gap. So a place that symmetry doesn't fix is usually taken from those bands, and is only rough.", "The change that spin–orbit coupling makes to the gap is from HSE06 made self-consistent with it.", "Coordinates of k are in the reciprocal axes of the conventional cell."], "structure": {"cell": {"a": 5.91, "b": 12.994, "c": 5.91}, "sites": [["Li", "2a", 0, 0, 0], ["Ag", "2c", 0.5, 0, 0.5], ["Ac", "4i", 0, 0.3524, 0], ["Ac", "4j", 0, 0.148, 0.5], ["O", "8m", 0.25, 0.25, 0.2494], ["O", "8o", 0.2564, 0, 0.2566]], "relaxed_in": "r²SCAN", "starting_structure": "a guess, made by putting other elements into another crystal's structure, and relaxing or resizing it with learned potentials"}, "values": {"band_gap_eV": 1.78, "gap_type": "indirect", "valence_top_at": "near k = (0, 0, 0.43)", "conduction_bottom_at": "zone-boundary point k = (0.5, 0.5, 0.5)", "least_direct_gap_eV": 2.1, "least_direct_gap_at": "near k = (0.56, 0, 0.46)", "band_gap_with_spin_orbit_eV": 1.75, "least_direct_gap_with_spin_orbit_eV": 2.0}, "ground_state": {"method": "r²SCAN", "program": "dft", "energy_above_hull_meV_per_atom": 0, "band_gap_eV": 0.79, "band_gap_with_spin_orbit_eV": 0.77, "magnetic_order": "none"}, "notes_on_the_results": {"notes": ["In hindsight, the test on AgO probably shows no error of HSE06's."]}, "run_times": {"this_property": ["HSE06 single point with band energies (14 atoms, 90 k-points, bands at 8 k-points): 53 s on 32 vCPUs (Intel Xeon).", "HSE06 single point with band energies (14 atoms, 3×3×3 k-mesh, bands at 4 k-points): 19 s on 16 vCPUs (AMD EPYC).", "HSE06+SOC single point with band energies (14 atoms, 3×3×3 k-mesh, bands at 4 k-points): 56 min on 32 vCPUs (Intel Xeon).", "Together these used 30 vCPU-hours."]}}